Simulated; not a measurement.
{"material": "amorphous Ba₀.₇Sr₀.₃O₁ on GaN", "family": "amorphous insulators on GaN and silicon carbide", "design": {"channel": "GaN", "host": "Ba", "guest": "Sr", "share": 0.3, "nitrogen": 0}, "what": "one cell of amorphous Ba₀.₇Sr₀.₃O₁", "formula": "Ba32Sr14O46", "method": "Quenched from the melt with the learned potential PET-MAD, which also gave the vibrations, and relaxed with its cell in r²SCAN (our DFT code). The gap with vibrations is from one snapshot, so its difference from the gap at rest is noisy. A gap is at Γ. It passes over one filled level for every 20 anions, and up to as many empty ones that are spread over fewer than ten atoms. The optical permittivity is from r²SCAN in VASP.", "check_against_measurements": {"summary": "Barriers for holes were compared with 18 photoemission values from three groups, mostly of simple oxides on GaN. A change of insulator within one group's values was 0.63 eV off, against 1.03 eV for predicting no change, but among the metal oxides alone it was hardly better than predicting no change. Barriers for electrons failed the same check (1.6 eV off, no better than no change), and oxynitrides, the interface's own dipole and the other properties are unchecked.", "properties": {"barrier for holes": {"bar": "missed, with an error in a change of 0.63 eV, where 0.5 was allowed and predicting no change gives 1.03", "least_change_taken_as_resolved": "0.65 eV"}}, "failed": {"barrier for electrons": "an error in a change of 1.63 eV, against a bar of 0.50 and 1.60 for predicting no change"}}, "known_limit": "Against 12 measured cases on GaN and SiC, ten of this method's conduction edges were within about 0.8 eV, as often high as low. MgO's was about 3 eV too low, and that of an oxide of Al and Ti 1.5 eV too high. So a change in the barrier for electrons between insulators was no better than predicting none.", "caveats": ["By our own rule, a cell is partly crystallised if its cations' strongest Bragg peak is over half a perfect crystal's. Glassy ones have 0.15 to 0.4 of it, and some lie between.", "The hybrid's gaps of these glasses can miss those of real films by about 2 eV either way. Silica's is 9.9 eV against a measured 8.9 (Afanas'ev and Stesmans, 2000), and MgO's barriers on GaN are 2.3 eV for holes and 0.1 for electrons, against a measured 1.2 and 2.8 (Supardan and colleagues, 2019)."], "quench_ps": 13.8, "partly_crystallised": false, "gap_ev": {"r2scan": 2.211, "hse06": 3.06, "dielectric_dependent_pbe0": 4.032, "dielectric_dependent_pbe0_with_vibrations": 3.86}, "cations": {"Ba": {"anions_around": 4.594, "median_bond_angstrom": 2.63}, "Sr": {"anions_around": 5.143, "median_bond_angstrom": 2.522}}, "largest_force_left_ev_angstrom": 0.042, "structure_from_learned_potential": {"lattice_angstrom": [[13.119, 0.0, 0.0], [0.0, 13.119, 0.0], [0.0, 0.0, 13.119]], "sites_fractional": [["O", 0.2107, 0.2191, 0.7316], ["Sr", 0.4312, 0.6387, 0.3824], ["Sr", 0.224, 0.905, 0.5022], ["Ba", 0.5632, 0.1219, 0.4146], ["Sr", 0.8432, 0.2296, 0.6168], ["Ba", 0.1726, 0.585, 0.5504], ["Ba", 0.3292, 0.3685, 0.3898], ["Ba", 0.5855, 0.4191, 0.4362], ["O", 0.7335, 0.663, 0.2393], ["Sr", 0.6637, 0.0232, 0.142], ["O", 0.048, 0.1846, 0.202], ["O", 0.7757, 0.1082, 0.008], ["O", 0.3577, 0.525, 0.5113], ["Ba", 0.1405, 0.8608, 0.0333], ["Ba", 0.3853, 0.2557, 0.9327], ["O", 0.7275, 0.1266, 0.5075], ["O", 0.2082, 0.0843, 0.4729], ["O", 0.7939, 0.9144, 0.7903], ["O", 0.5136, 0.1047, 0.0538], ["Ba", 0.3123, 0.3752, 0.6879], ["Ba", 0.747, 0.5383, 0.6541], ["O", 0.3648, 0.4477, 0.8647], ["Sr", 0.2242, 0.1295, 0.1648], ["Sr", 0.1081, 0.0736, 0.6286], ["O", 0.1396, 0.4177, 0.4558], ["O", 0.4832, 0.481, 0.2806], ["O", 0.1546, 0.4912, 0.7198], ["Ba", 0.8911, 0.8055, 0.6334], ["O", 0.773, 0.8769, 0.5064], ["O", 0.9761, 0.1561, 0.7126], ["Ba", 0.1115, 0.2288, 0.3868], ["O", 0.2644, 0.1151, 0.9882], ["O", 0.9948, 0.2292, 0.9511], ["O", 0.3719, 0.8055, 0.4493], ["O", 0.4726, 0.193, 0.7834], ["Ba", 0.3933, 0.541, 0.1258], ["Ba", 0.8145, 0.2765, 0.312], ["O", 0.9414, 0.6153, 0.5732], ["O", 0.7988, 0.6677, 0.7897], ["O", 0.9423, 0.2389, 0.4599], ["Ba", 0.4633, 0.605, 0.6363], ["Sr", 0.6987, 0.0017, 0.6429], ["O", 0.3083, 0.2845, 0.2123], ["O", 0.051, 0.9559, 0.8684], ["Ba", 0.4222, 0.861, 0.6972], ["Ba", 0.7764, 0.6452, 0.4177], ["Ba", 0.5807, 0.8527, 0.4497], ["O", 0.5132, 0.8985, 0.8587], ["O", 0.8837, 0.4007, 0.6819], ["Ba", 0.6696, 0.7891, 0.8864], ["Ba", 0.9687, 0.58, 0.7689], ["Ba", 0.5839, 0.7509, 0.1561], ["O", 0.6261, 0.2731, 0.3095], ["Ba", 0.3925, 0.9739, 0.0071], ["Ba", 0.8422, 0.8302, 0.2014], ["Ba", 0.7732, 0.2874, 0.9686], ["O", 0.592, 0.6454, 0.4898], ["O", 0.5551, 0.5995, 0.0444], ["Ba", 0.8737, 0.0288, 0.4269], ["Sr", 0.9547, 0.4342, 0.5061], ["Ba", 0.6087, 0.072, 0.8822], ["Ba", 0.3664, 0.1199, 0.626], ["Sr", 0.3681, 0.8727, 0.2745], ["Ba", 0.5516, 0.4861, 0.8908], ["Ba", 0.6831, 0.4863, 0.1677], ["Ba", 0.5933, 0.269, 0.6674], ["Ba", 0.501, 0.2677, 0.1675], ["O", 0.5275, 0.9905, 0.581], ["O", 0.2644, 0.9619, 0.6797], ["Sr", 0.1321, 0.1184, 0.8739], ["Ba", 0.2369, 0.5989, 0.8549], ["O", 0.5774, 0.4593, 0.6893], ["O", 0.2593, 0.9475, 0.1539], ["Ba", 0.0293, 0.3387, 0.1016], ["O", 0.2932, 0.7068, 0.7169], ["O", 0.8193, 0.0259, 0.2494], ["O", 0.3933, 0.7049, 0.2122], ["O", 0.8437, 0.3634, 0.1317], ["Ba", 0.041, 0.3231, 0.7744], ["Sr", 0.1452, 0.8403, 0.7482], ["O", 0.0609, 0.8898, 0.5903], ["O", 0.4602, 0.2657, 0.513], ["O", 0.5901, 0.3565, 0.0182], ["Sr", 0.9197, 0.8293, 0.9123], ["O", 0.5456, 0.9301, 0.2713], ["O", 0.9728, 0.8895, 0.0844], ["Sr", 0.9302, 0.0751, 0.1089], ["Sr", 0.879, 0.0733, 0.8412], ["O", 0.7186, 0.8594, 0.0605], ["O", 0.0663, 0.7177, 0.8706], ["O", 0.7816, 0.452, 0.4278], ["O", 0.7324, 0.1575, 0.755]]}, "structure_after_r2scan": {"lattice_angstrom": [[12.693, 0.718, 0.129], [0.718, 13.287, -0.386], [0.129, -0.386, 12.95]], "sites_fractional": [["O", 0.1996, 0.2155, 0.6812], ["Sr", 0.4261, 0.6469, 0.3498], ["Sr", 0.2294, 0.861, 0.5556], ["Ba", 0.5781, 0.1197, 0.3852], ["Sr", 0.842, 0.2086, 0.6489], ["Ba", 0.1325, 0.5605, 0.5263], ["Ba", 0.3207, 0.3767, 0.3453], ["Ba", 0.5836, 0.4095, 0.4104], ["O", 0.7224, 0.6858, 0.2406], ["Sr", 0.7177, 0.0414, 0.1233], ["O", 0.0457, 0.2104, 0.206], ["O", 0.8458, 0.1157, 0.0334], ["O", 0.3325, 0.5393, 0.4624], ["Ba", 0.2026, 0.8456, 0.0876], ["Ba", 0.3224, 0.311, 0.9228], ["O", 0.7143, 0.1211, 0.5331], ["O", 0.233, 0.0241, 0.4693], ["O", 0.8119, 0.8919, 0.7925], ["O", 0.5588, 0.1195, 0.0564], ["Ba", 0.315, 0.3576, 0.6313], ["Ba", 0.7094, 0.5185, 0.6274], ["O", 0.3533, 0.5014, 0.9222], ["Sr", 0.2162, 0.1729, 0.1058], ["Sr", 0.0933, 0.0794, 0.6117], ["O", 0.1349, 0.387, 0.4352], ["O", 0.4955, 0.4841, 0.2511], ["O", 0.1455, 0.482, 0.7], ["Ba", 0.8932, 0.7855, 0.6295], ["O", 0.773, 0.8662, 0.5052], ["O", 0.9826, 0.1468, 0.7593], ["Ba", 0.136, 0.1841, 0.3795], ["O", 0.3262, 0.105, 0.9544], ["O", 0.1259, 0.2782, 0.958], ["O", 0.383, 0.7944, 0.4618], ["O", 0.4329, 0.2349, 0.7562], ["Ba", 0.388, 0.5728, 0.1017], ["Ba", 0.8349, 0.2617, 0.2687], ["O", 0.9242, 0.5855, 0.5654], ["O", 0.7261, 0.6204, 0.7871], ["O", 0.9728, 0.188, 0.4956], ["Ba", 0.4281, 0.6233, 0.6011], ["Sr", 0.6993, 0.9915, 0.6589], ["O", 0.3036, 0.3159, 0.1541], ["O", 0.0598, 0.9594, 0.9306], ["Ba", 0.4016, 0.8723, 0.7744], ["Ba", 0.7791, 0.6179, 0.4052], ["Ba", 0.573, 0.8424, 0.4686], ["O", 0.5087, 0.8939, 0.9319], ["O", 0.8665, 0.3826, 0.6837], ["Ba", 0.6831, 0.7901, 0.8926], ["Ba", 0.9249, 0.5648, 0.7647], ["Ba", 0.579, 0.7852, 0.1494], ["O", 0.637, 0.254, 0.2797], ["Ba", 0.4281, 0.9994, 0.0826], ["Ba", 0.8544, 0.8249, 0.235], ["Ba", 0.7893, 0.2819, 0.9532], ["O", 0.5911, 0.628, 0.4743], ["O", 0.5576, 0.6267, 0.0385], ["Ba", 0.8786, 0.0167, 0.4459], ["Sr", 0.9473, 0.387, 0.5073], ["Ba", 0.5358, 0.0952, 0.868], ["Ba", 0.363, 0.095, 0.6078], ["Sr", 0.3333, 0.9187, 0.3232], ["Ba", 0.555, 0.5104, 0.8734], ["Ba", 0.6846, 0.5092, 0.1455], ["Ba", 0.5831, 0.2656, 0.6558], ["Ba", 0.5165, 0.2979, 0.1318], ["O", 0.5204, 0.9559, 0.6535], ["O", 0.236, 0.9761, 0.7162], ["Sr", 0.1655, 0.0967, 0.8584], ["Ba", 0.2116, 0.6059, 0.8263], ["O", 0.5316, 0.4565, 0.6571], ["O", 0.228, 0.0054, 0.1795], ["Ba", 0.0445, 0.3745, 0.1195], ["O", 0.2693, 0.738, 0.7075], ["O", 0.8491, 0.0276, 0.2606], ["O", 0.3575, 0.7554, 0.2006], ["O", 0.8536, 0.3809, 0.1122], ["Ba", 0.0565, 0.3209, 0.7745], ["Sr", 0.1068, 0.8561, 0.7691], ["O", 0.0366, 0.8966, 0.5975], ["O", 0.4384, 0.2556, 0.4826], ["O", 0.6176, 0.3815, 0.9941], ["Sr", 0.9379, 0.8292, 0.9678], ["O", 0.5176, 0.9463, 0.3001], ["O", 0.0185, 0.8399, 0.1336], ["Sr", 0.9939, 0.043, 0.1321], ["Sr", 0.8791, 0.0472, 0.8584], ["O", 0.7629, 0.8592, 0.0676], ["O", 0.0274, 0.7086, 0.8416], ["O", 0.7874, 0.4241, 0.4083], ["O", 0.7179, 0.1464, 0.7792]]}, "run_times": ["r²SCAN and HSE06 on the channel's crystal in our DFT code (4 atoms): 11 s on 16 vCPUs (Intel Xeon).", "melt, quench and vibrations of the glass with PET-MAD, 6 runs (92 atoms): 1,122 to 1,205 s each on 4 vCPUs (AMD EPYC, Intel Xeon).", "r²SCAN relaxation of the glass in our DFT code, 6 runs (92 atoms): 292 to 1,151 s each on 16 vCPUs (AMD EPYC, Intel Xeon).", "levels of the glass in our DFT code, once with HSE06 and twice with dielectric-dependent PBE0, 6 runs (92 atoms): 361 to 1,125 s each on 16 vCPUs (AMD EPYC, Intel Xeon).", "melt and quench of the insulator on the channel with PET-MAD, 10 runs (277 atoms): 1,008 to 3,112 s each on 16 vCPUs (AMD EPYC).", "r²SCAN relaxation of the stack in our DFT code, 10 runs (367 atoms): 576 to 1,759 s each on 16 vCPUs (AMD EPYC, Intel Xeon)."]}